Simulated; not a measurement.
{"formula": "NH4FeBP2O8(OH)", "space_group": "P2_1/c", "property": "refractive index and optical absorption", "method": {"name": "r²SCAN+U by independent particles, moved to HSE06's gap, without excitons, local fields, phonons or spin–orbit coupling", "program": "dft", "known_error": "We have no test on magnets, and in our tests on 54 other crystals with direct gaps over 1.2 eV, it missed the refractive index measured below the gap by 3% on average."}, "notes": ["In a magnet one shift for all transitions is crude, and those within an ion's own shell, which colour many such crystals, are missing.", "The onsets share the error of HSE06's gap. In our tests on 44 magnetic insulators of 3d metals, HSE06 missed the measured gap, mostly an edge of absorption, by 0.7 eV on average, and was usually too wide.", "Coordinates of k are in the reciprocal axes of the conventional cell.", "The remaining notes are on the crystal's structure and ground state.", "In our tests on oxides, the gap in r²SCAN with a U missed measured ones by 0.5 eV on average, and was about as often too wide as too narrow.", "r²SCAN+U can choose the wrong magnetic order, or give one to a crystal that really has none."], "values": {"refractive_index_at_long_wavelengths": 1.63, "electronic_permittivity": 2.67, "refractive_index_at_589_nm": 1.66, "refractive_index_at_589_nm_by_polarisation": {"along b": 1.64, "at 4° from a": 1.66, "nearly perpendicular to the ab plane": 1.68}, "birefringence_at_long_wavelengths": 0.037, "birefringence_at_589_nm": 0.043, "abbe_number": 34, "onset_of_direct_absorption_at_1_per_μm_eV": 4.23, "onset_above_band_gap_eV": 0.06, "onset_of_direct_absorption_at_10_per_μm_eV": 4.47, "direct_absorption_at_589_nm_per_μm": 0, "efficiency_of_an_ideal_solar_cell_0.5_μm_thick_by_direct_absorption_percent": 0.0}, "structure": {"cell": {"a": 9.47, "b": 8.265, "c": 9.764, "beta": 103.13}, "sites": [["N", "4e", 0.1747, 0.0932, 0.0686], ["H", "4e", 0.1088, 0.1874, 0.0266], ["H", "4e", 0.1389, 0.0463, 0.1532], ["H", "4e", 0.1738, 0.005, -0.006], ["H", "4e", 0.2776, 0.1353, 0.1068], ["H", "4e", 0.3963, 0.0836, 0.5019], ["Fe", "4e", 0.2111, 0.6563, 0.934], ["B", "4e", 0.3323, 0.0661, 0.6902], ["P", "4e", 0.0772, 0.5572, 0.2053], ["P", "4e", 0.4207, 0.7442, 0.7229], ["O", "4e", 0.0732, 0.514, 0.8047], ["O", "4e", 0.0865, 0.6623, 0.0789], ["O", "4e", 0.1165, 0.6479, 0.3461], ["O", "4e", 0.1873, 0.0867, 0.7162], ["O", "4e", 0.3123, 0.0519, 0.5357], ["O", "4e", 0.3501, 0.632, 0.8109], ["O", "4e", 0.3638, 0.7186, 0.5666], ["O", "4e", 0.407, 0.5757, 0.2642], ["O", "4e", 0.4117, 0.2146, 0.7384]], "relaxed_in": "r²SCAN+U (U = 2.5 eV on Fe)", "starting_structure": "a measured one from the Crystallography Open Database"}, "ground_state": {"method": "r²SCAN+U", "program": "dft", "energy_above_hull_meV_per_atom": 0, "magnetic_order": "antiferromagnetic"}, "notes_on_the_results": {"notes": ["Every transition is moved up by 1.14 eV, which makes the least direct gap 4.18 eV, as in HSE06. That is also its band gap, to within 0.02 eV.", "The transition across r²SCAN+U's least direct gap, at the zone-boundary point k = (0, 0.5, 0), is forbidden or nearly so: its Kane energy 2|p|²/m is under 0.01 eV. No transition at that point up to 3.0 eV higher has a mean Kane energy of 1 eV.", "The polarisations' onsets lie close together: their spread, from where one reaches 1 per μm to where all do, is 0.04 eV.", "Up to 11 eV, the mean ε₂, smoothed by 0.1 eV, has peaks of 1.1 at 4.7 eV, 1.0 at 5.4 eV and 0.74 at 6.8 eV."]}, "run_times": {"this_property": ["HSE06 single point with band energies (76 atoms, 8 k-points, bands at 4 k-points, spin-polarised): 76 s on 32 vCPUs (AMD EPYC).", "r²SCAN+U single point with independent-particle optics (76 atoms, 60 k-points, 30-point k-mesh for the optics, 387 bands, k·p interpolation between the k-points, spin-polarised): 4.2 min on 16 vCPUs (AMD EPYC).", "r²SCAN+U single point with independent-particle optics (76 atoms, 60 k-points, 1 k-point for the optics, 126 empty bands, spin-polarised): 3.9 min on 16 vCPUs (AMD EPYC).", "Together these used 2.8 vCPU-hours."]}}